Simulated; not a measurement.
{"formula": "BaS", "space_group": "Fm-3m", "property": "the band gap in LAK, TASK, mTASK or HLE17, semilocal stand-ins for a hybrid", "method": {"name": "a meta-GGA made for gaps, starting from the crystal as relaxed in r²SCAN+rVV10", "program": "VASP 6.6.1", "settings": {"functional": "TASK"}, "run_in": "TASK", "in_general": "Each meta-GGA is self-consistent on the ground state's structure and magnetic order, without spin–orbit coupling. In our tests against measured gaps, mean errors for s–p semiconductors and wide-gap insulators were: TASK +0.1 and −0.5 eV, mTASK +0.4 and +0.5, LAK −0.2 and −2.4, HLE17 −0.3 and −1.7, and r²SCAN −0.6 and −2.5. All were low for oxides with empty d shells, and TASK averaged −0.7 in oxides and fluorides. VASP gives the levels, and our own scripts find the band edges. Any check in GPAW calls Libxc through a wrapper of our own for LAK and HLE17, and makes some of its PAW files afresh."}, "structure": {"cell": {"a": 6.392}, "sites": [["Ba", "4a", 0, 0, 0], ["S", "4b", 0.5, 0.5, 0.5]], "relaxed_in": "r²SCAN+rVV10", "starting_structure": "a measured one from the Crystallography Open Database"}, "values": {"band_gap_in_TASK_in_eV": 3.71, "excess_of_the_least_direct_gap_over_the_band_gap_in_TASK_in_eV": 0.09}, "notes_on_the_results": {"notes": ["Band gap in TASK, by VASP, on the structure that r²SCAN+rVV10 gave: 3.71 eV, indirect, from Γ to X. The least direct gap is 3.80 eV, at X.", "Band gap in r²SCAN+rVV10 itself, by our DFT code in the ground state: 2.50 eV, indirect, from Γ to X."]}, "run_times": {"this_calculation": ["VASP, TASK ground state and band-edge search (2 atoms, 5×5×5 k-mesh): 26 s on 16 vCPUs (AMD EPYC)."]}}